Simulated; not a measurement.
{"formula": "La4PtAg3", "space_group": "P4/mmm", "property": "Bader charges", "method": {"name": "r²SCAN, with Bader's analysis of the density", "program": "our DFT code", "known_error": "In our tests on over 100 crystals, our DFT code's and VASP's mean charges of an element differed by 0.01 e in the median, and by about 0.3 e at most, in perchlorates, where our DFT code's match a calculation with all the electrons."}, "notes": ["Sites are numbered by element in the order of the structure's list, and are given only where an element's atoms differ by 0.05 e or more.", "A Bader charge is not an oxidation state: in a salt it's usually smaller, and in an alloy it also counts how the atoms share the space.", "Our own script averages the atoms' charges, and gives any maximum of the density on a bond between two like atoms of a non-metal or metalloid to those atoms.", "Electrons between the atoms, as in an electride, count as an atom's unless the density has a maximum there.", "The values leave out spin–orbit coupling."], "structure": {"cell": {"a": 3.752, "c": 15.271}, "sites": [["La", "2g", 0, 0, 0.1123], ["La", "2g", 0, 0, 0.3717], ["Pt", "1c", 0.5, 0.5, 0], ["Ag", "1d", 0.5, 0.5, 0.5], ["Ag", "2h", 0.5, 0.5, 0.2473]], "relaxed_in": "r²SCAN", "starting_structure": "a calculated one from the Alexandria database"}, "values": {"mean_charges_e": {"La": 1.37, "Pt": -1.73, "Ag": -1.25}, "charges_of_unlike_sites_e": {"La1": 1.43, "La2": 1.31, "Ag1": -1.29, "Ag2": -1.23}, "mean_basin_volumes_Å3": {"La": 23.8, "Pt": 29.7, "Ag": 30.0}}, "ground_state": {"method": "r²SCAN", "program": "our DFT code", "energy_above_hull_meV_per_atom": 44, "magnetic_order": "none"}, "run_times": {"this_property": ["Our DFT code, r²SCAN single point with Bader charges (8 atoms, 392 k-points): 27 s on 4 vCPUs (AMD EPYC)."]}}